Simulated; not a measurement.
{"formula": "AgS2O6F2", "space_group": "P-1", "property": "altermagnetism and spin splitting", "method": {"name": "r²SCAN+rVV10", "program": "dft", "known_error": "Its classing of a given order agreed with a second analysis for all 137 antiferromagnets in our tests, so it is as sure as the calculated order and structure."}, "notes": ["In the calculated order, spins are opposed in all of the Ag–Ag pairs at 4.90 Å and in none at 5.09 Å. The real crystal's pattern can be another.", "The remaining notes are on the crystal's structure and ground state.", "Without a U, the gap in r²SCAN+rVV10 of a compound with moments on an open d shell can be several times too narrow.", "r²SCAN+rVV10 can choose the wrong magnetic order, or give one to a crystal that really has none."], "values": {"is_altermagnet": false, "largest_spin_moment_within_a_sphere_μB": 0.51}, "structure": {"cell": {"a": 4.903, "b": 5.091, "c": 7.015, "alpha": 92.54, "beta": 91.32, "gamma": 118}, "sites": [["Ag", "1a", 0, 0, 0], ["S", "2i", 0.3393, 0.679, 0.7581], ["O", "2i", 0.0537, 0.6808, 0.8115], ["O", "2i", 0.3502, 0.4093, 0.793], ["O", "2i", 0.3842, 0.0429, 0.1823], ["F", "2i", 0.3268, 0.6895, 0.5365]], "relaxed_in": "r²SCAN+rVV10", "starting_structure": "a calculated one from the Alexandria database"}, "ground_state": {"method": "r²SCAN+rVV10", "program": "dft", "energy_above_hull_meV_per_atom": 0, "magnetic_order": "antiferromagnetic"}, "notes_on_the_results": {"notes": ["It isn't an altermagnet, since a translation takes one spin's atoms to the other's, which makes the two spins' bands the same at every k-point. None of the orders that were searched is one.", "The remaining notes are on the crystal's structure and ground state.", "The crystal's relaxation began in space group P-3 with 11 atoms in the primitive cell, and didn't keep that symmetry."]}}